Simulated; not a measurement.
{"formula": "Zn3TeS2", "space_group": "Cc", "property": "point defect", "of": {"defect": "F on S's site", "site": ["S", "4a", 0.4005, 0.2568, 0.6369]}, "method": {"name": "r²SCAN supercell at one k-point, searched from several starting structures in PBEsol, corrected for its size, and set against HSE06's band edges", "program": "VASP 6.6.1, with our DFT code for the band edges and the permittivity, and pydefect 0.10.1 for the correction"}, "notes": ["The remaining notes are on the crystal's structure and ground state.", "The gap in r²SCAN is typically 20 to 30% too narrow, by our tests."], "caution": "Some of these results are doubtful; see the notes after them.", "structure": {"cell": {"a": 6.892, "b": 11.947, "c": 6.883, "beta": 109.35}, "sites": [["Zn", "4a", 0, 0.0813, 0], ["Zn", "4a", 0.0364, 0.2355, 0.5024], ["Zn", "4a", 0.0448, 0.3992, 0.0326], ["Te", "4a", 0.4021, 0.0859, 0.1348], ["S", "4a", 0.4005, 0.2568, 0.6369], ["S", "4a", 0.4021, 0.4171, 0.1359]], "relaxed_in": "r²SCAN", "starting_structure": "a calculated one from the Alexandria database"}, "values": {"host_band_gap_eV": 2.58, "stable_charges": [1, -1], "further_charges_may_be_stable": true, "transition_levels": [{"charges": "+1/-1", "above_valence_band_eV": 1.76, "below_conduction_band_eV": 0.82}], "formation_energy_with_fermi_level_at_valence_band_top_eV": {"+1": -0.19, "-1": 3.34}, "formation_energy_with_fermi_level_in_mid_gap_eV": 1.1, "growth_for_these_energies": {"favours_the_defect": "most", "chemical_potentials_from_elements_at_0_K_eV": {"F": -3.89, "S": -1.96}, "in_equilibrium_with": ["the phases into which the crystal would decompose, in its place", "elemental Zn", "solid ZnS from the Materials Project", "solid ZnF₂ from the Materials Project"]}}, "ground_state": {"method": "r²SCAN", "program": "our DFT code", "energy_above_hull_meV_per_atom": 42, "magnetic_order": "none"}, "notes_on_the_results": {"notes": ["Charges from +1 to −1 were calculated, in a supercell of 48 atoms whose images lie 10.5 Å apart. There, at one mean-value k-point, away from Γ, VASP relaxed 13 defect structures with PBEsol, and then, with r²SCAN, the best at each charge that the defect held. A relaxation stops, often at its first step in the second functional, once it is predicted to gain under 4 meV more in the first or 8 meV in the second, and that gain is counted. One that runs out of steps may have up to 50 meV left. The size correction (after Kumagai and Oba) uses a static permittivity of 9.6 to 9.7 by axis. Of two sites it is on the one that is lowest at a charge of +1, by 0.08 eV in PBEsol. Its other charges were started only there, and on another site its levels may differ.", "Aligned by the mean electrostatic potential, HSE06's valence-band top lies 0.33 eV below r²SCAN's, and its conduction-band bottom 0.19 eV above r²SCAN's, whose gap is 2.05 eV with the supercell's settings. These values leave out spin–orbit coupling, which narrows the ground state's gap by 0.10 eV. Unless it is said below, a deep level stays put while those edges move, so its depth changes by that edge's shift.", "The level (+1/−1) is where those two charges cross, but the charge 0 may be stable between them, since the search for a trapped electron found only one that has at most a quarter of its orbital on any one atom, and whose depth this method can't give. Such a carrier can still be a small polaron that one atom shares with its neighbours. By r²SCAN or r²SCAN+rVV10, with the self-interaction taken out, most that we examined had over two thirds of their orbital on seven atoms. The charge of −1 may not be stable at all, since the state at a charge of 0 may lie lower.", "At a charge of +1, it has 2 Zn at 2.01 to 2.05 Å, where S had 4 Zn at 2.34 to 2.38 Å (of which 2 Zn are now 3.14 to 3.43 Å away), and lies 0.5 Å off the site. At a charge of −1, it has 2 Zn at 1.99 Å, where S had 4 Zn at 2.34 to 2.38 Å (of which 2 Zn are now 2.85 to 3.09 Å away), and lies 1.0 Å off the site, and one Zn atom has moved 1.2 Å off its site.", "These energies put the crystal 42 meV per atom above its competing phases of other formulas, so it is taken as level with them, which narrows the chemical potentials' range or fixes them.", "These further numbers aren't settled. A state at a charge of 0 isn't counted, since a carrier might trap itself more deeply. If it is counted, then by r²SCAN's own states, at +1, 0 and −1, the metastable (+1/0) lies 0.30 eV below the conduction-band bottom. At a charge of 0 the search for a trapped electron found one that is bound by 0.45 eV, but only 21% of it lies on its leading atom. The distortion that traps the electron costs 1.38 eV, so that its light would peak at 0.75 eV.", "F₂ is taken as no richer than at 1000 K and 1 bar, and all else is at 0 K. With the Fermi level less than 0.19 eV above the valence-band top its energy is below zero, so it would form until it had pushed the Fermi level back.", "Only the nearest neighbours are listed, so longer bonds may be left out. HSE06 often makes so wide a gap too narrow, by a few tenths of an eV or, in the widest, by over 2 eV, so levels may lie further from one edge or both than is given, and one just inside the true gap may be missed. The edges' error also passes into the formation energies of charged states, and of those with a shallow or localised carrier."], "on_the_method": {"known_error": "Twenty donors' levels were 0.15 eV from measured ones on average, but the seven deeper than 0.1 eV were 0.4 off and the worst 1.4; formation energies were 0.5 eV off for Schottky and Frenkel pairs, nearly all in halides, and a like calculation of neutral oxygen vacancies was 0.8 eV off."}}, "run_times": {"this_property": ["Our DFT code, r²SCAN single point (12 atoms, 36 k-points): 11 s on 4 vCPUs (Intel Xeon 6975P-C).", "Our DFT code, HSE06 single point (12 atoms, 36 k-points): 83 s on 16 vCPUs (Intel Xeon).", "Our DFT code, r²SCAN single point with band energies (12 atoms, 80 k-points, bands at 4 k-points): 13 s on 4 vCPUs (Intel Xeon 6975P-C).", "Our DFT code, r²SCAN DFPT Γ-point phonons, permittivity and Born charges with their ground state (12 atoms, 4×4×4 k-mesh, further k-points of its own for the field's response): 1.8 min on 16 vCPUs (AMD EPYC).", "pydefect, finite-size charge corrections, 16 runs: 1 to 2 s each on 4 vCPUs (AMD EPYC), summing to 30 s.", "Its runs, timed or not, include those on the perfect crystal, and any on an element, but not those behind its hull of competing phases."]}}